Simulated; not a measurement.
{"formula": "GaF3", "space_group": "R-3c", "property": "point defect", "of": {"defect": "Ge on Ga's site"}, "method": {"name": "r²SCAN supercell at one k-point, searched from several starting structures in PBEsol, corrected for its size, and set against HSE06's band edges", "program": "VASP 6.6.1, with our DFT code for the band edges and the permittivity, and pydefect 0.10.1 for the correction"}, "notes": ["Charges from +1 to −1 were calculated, in a supercell of 64 atoms whose images lie 9.9 Å apart. There, at one mean-value k-point, away from Γ, VASP relaxed nine defect structures with PBEsol, and then, with r²SCAN, the best at each charge that the defect held. A relaxation stops, often at its first step in the second functional, once it is predicted to gain under 4 meV more in the first or 8 meV in the second, and that gain is counted. One that runs out of steps may have up to 50 meV left. The size correction (after Kumagai and Oba) uses a static permittivity of 5.8 to 6.6 by axis.", "The remaining notes are on the crystal's structure and ground state.", "The gap of a halide in r²SCAN is typically 25 to 35% too narrow, by our tests."], "caution": "Some of these results are doubtful; see the notes after them.", "values": {"host_band_gap_eV": 7.75, "stable_charges": [1, -1], "transition_levels": [{"charges": "+1/-1", "above_valence_band_eV": 6.43, "below_conduction_band_eV": 1.32}], "formation_energy_with_fermi_level_at_valence_band_top_eV": {"+1": -5.21, "0": 1.38, "-1": 7.65}, "formation_energy_with_fermi_level_in_mid_gap_eV": -1.34, "growth_for_these_energies": {"favours_the_defect": "most", "chemical_potentials_from_elements_at_0_K_eV": {"Ge": -0.96, "Ga": -2.85}, "in_equilibrium_with": ["solid Ge₃F₈ from the Materials Project", "solid GeF₄ from the Materials Project"]}, "capture_of_a_carrier": {"charge_before": -1, "captures": "hole", "zero_phonon_line_eV": 6.27, "relaxation_energy_eV": 2.02, "mean_phonon_energy_meV": 55, "huang_rhys_factor": 36.6, "classical_barrier_to_nonradiative_capture_eV": 2.24, "emission_peak_if_radiative_eV": 4.25, "emission_width_at_300_K_eV": 0.88}}, "structure": {"cell": {"a": 4.936, "c": 13.1}, "sites": [["Ga", "6b", 0, 0, 0], ["F", "18e", 0.3805, 0, 0.25]], "relaxed_in": "r²SCAN", "starting_structure": "a measured one from the Crystallography Open Database"}, "ground_state": {"method": "r²SCAN", "program": "our DFT code", "energy_above_hull_meV_per_atom": 0, "magnetic_order": "none"}, "notes_on_the_results": {"notes": ["Aligned by the mean electrostatic potential, HSE06's valence-band top lies 1.13 eV below r²SCAN's, and its conduction-band bottom 0.41 eV above r²SCAN's, whose gap is 6.21 eV with the supercell's settings. Unless it is said below, a deep level stays put while those edges move, so its depth changes by that edge's shift.", "The level (+1/−1) takes more than one electron at once (negative U), and there the charge 0 lies 0.16 eV higher.", "At a charge of +1, it has 6 F at 1.81 Å, where Ga had 6 F at 1.89 Å. At a charge of −1, it has 6 F at 2.15 Å, where Ga had 6 F at 1.89 Å.", "At a charge of −1 the defect can capture a hole from the valence-band top, which frees 6.27 eV. The atoms then move, by 2.6 amu^½ Å in mass-weighted distance, and give 2.02 eV to phonons, so the emission peaks at 4.25 eV. Of that relaxation, 0.59 eV is the correction for the cell's size, mostly for the ions' polarisation beyond it. The motion and its forces are only those within the cell. By the forces that set off that motion, the phonons' mean energy is 55 meV, and so the Huang–Rhys factor is 37. That makes the band 0.79 eV wide at half its height in the cold, and 0.88 eV at 300 K. The two states' parabolas cross 2.2 eV up, which is the classical barrier to capture without light. Any error in HSE06's gap passes into these energies. This capture is at the level (0/−1), 6.27 eV above the valence-band top and 1.48 eV below the conduction-band bottom. That isn't among the levels above, since the state at a charge of 0 misses being stable by 0.16 eV where it comes nearest. In that state, with one unpaired electron and 45% of the atoms' spin on one Ge, it has 6 F at 1.95 Å, where Ga had 6 F at 1.89 Å. Stiff modes rule the phonons' mean energy, so the Huang–Rhys factor is a lower bound. The hole is taken from its band's edge, though by this method it first traps itself in this crystal, by 1.77 eV, which would lower the zero-phonon line by as much. In our tests in GaN, this method's emission peaks were 0.15 to 0.9 eV too low.", "F₂ is taken as no richer than at 1000 K and 1 bar, and all else is at 0 K. With the Fermi level less than 5.21 eV above the valence-band top, or less than 0.10 eV below the conduction-band bottom, its energy is below zero, so it would form until it had pushed the Fermi level back.", "Only the nearest neighbours are listed, so longer bonds may be left out. HSE06 often makes so wide a gap too narrow, by a few tenths of an eV or, in the widest, by over 2 eV, so levels may lie further from one edge or both than is given, and one just inside the true gap may be missed. The edges' error also passes into the formation energies of charged states, and of those with a shallow or localised carrier."], "on_the_method": {"known_error": "Twenty donors' levels were 0.15 eV from measured ones on average, but the seven deeper than 0.1 eV were 0.4 off and the worst 1.4; formation energies were 0.5 eV off for Schottky and Frenkel pairs, nearly all in halides, and a like calculation of neutral oxygen vacancies was 0.8 eV off."}}, "run_times": {"this_property": ["Our DFT code, r²SCAN single point (8 atoms, 100 k-points): 3 s on 4 vCPUs (AMD EPYC 9R45).", "Our DFT code, HSE06 single point with band energies (8 atoms, 4×4×4 k-mesh, bands at 2 k-points): 14 s on 16 vCPUs (Intel Xeon).", "Our DFT code, r²SCAN single point with band energies (8 atoms, 6×6×6 k-mesh, bands at 4 k-points): 5 s on 4 vCPUs (Intel Xeon).", "Our DFT code, r²SCAN DFPT Γ-point phonons, permittivity and Born charges with their ground state (8 atoms, 100 k-points, further k-points of its own for the field's response): 25 s on 4 vCPUs (AMD EPYC).", "pydefect, finite-size charge corrections, 9 runs: 2 to 3 s each on 4 vCPUs (AMD EPYC), summing to 21 s.", "Its runs, timed or not, include those on the perfect crystal, and any on an element, but not those behind its hull of competing phases."]}}